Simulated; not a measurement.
{"formula": "Ti6RhSn2", "space_group": "P-62m", "property": "Bader charges", "method": {"name": "r²SCAN, with Bader's analysis of the density", "program": "our DFT code", "known_error": "In our tests on over 100 crystals, our DFT code's and VASP's mean charges of an element differed by 0.01 e in the median, and by about 0.3 e at most, in perchlorates, where our DFT code's match a calculation with all the electrons."}, "notes": ["Sites are numbered by element in the order of the structure's list, and are given only where an element's atoms differ by 0.05 e or more.", "A Bader charge is not an oxidation state: in a salt it's usually smaller, and in an alloy it also counts how the atoms share the space.", "Our own script averages the atoms' charges, and gives any maximum of the density on a bond between two like atoms of a non-metal or metalloid to those atoms.", "Electrons between the atoms, as in an electride, count as an atom's unless the density has a maximum there.", "The values leave out spin–orbit coupling."], "values": {"mean_charges_e": {"Ti": 1.0, "Rh": -2.53, "Sn": -1.74}, "charges_of_unlike_sites_e": {"Ti1": 0.96, "Ti2": 1.05}, "mean_basin_volumes_Å3": {"Ti": 13.1, "Rh": 25.6, "Sn": 28.5}}, "structure": {"cell": {"a": 7.608, "c": 3.212}, "sites": [["Ti", "3f", 0.3882, 0, 0], ["Ti", "3g", 0.7458, 0, 0.5], ["Rh", "1a", 0, 0, 0], ["Sn", "2d", "1/3", "2/3", 0.5]], "relaxed_in": "r²SCAN", "starting_structure": "a calculated one from the Alexandria database"}, "ground_state": {"method": "r²SCAN", "program": "our DFT code", "energy_above_hull_meV_per_atom": 65, "magnetic_order": "none"}, "run_times": {"this_property": ["Our DFT code, r²SCAN single point with Bader charges (9 atoms, 735 k-points): 50 s on 4 vCPUs (Intel Xeon)."]}}